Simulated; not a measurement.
{"title": "On fluorinated β-Ga₂O₃(010), with 11.6 F per nm², one Ga atom takes 3 Cl in exchange for the surface's halide", "sort": "ligand exchange", "process": "A model of a step in thermal atomic layer etching. Materials and reagents are varied systematically, so this pair needn't be a known or workable etch.", "surface": "fluorinated β-Ga₂O₃(010), with 11.6 F per nm². The reacting atom is one of the top Ga atoms, chosen for its bonds to F. It starts with 3 F and 2 O as neighbours, of which no F is terminal.", "notation": "Each energy is that of its equation's right side less the left, so it's negative where energy is released. What isn't in square brackets is a gas.", "series": [{"series": "On fluorides and fluorinated surfaces, a metal atom takes 3 Cl in exchange for the surface's halide", "what_changes": "the surface", "here": "fluorinated β-Ga₂O₃(010), with 11.6 F per nm²"}, {"series": "On fluorinated β-Ga₂O₃(010), with 11.6 F per nm², one Ga atom takes 3 of an anionic ligand in exchange for the surface's halide", "what_changes": "the ligand", "here": "Cl"}, {"series": "On fluorinated β-Ga₂O₃(010), with 11.6 F per nm², one Ga atom takes one Cl after another", "what_changes": "their number", "here": 3}, {"series": "On fluorides and fluorinated surfaces, a metal atom takes as many Cl as its valence", "what_changes": "the surface", "here": "fluorinated β-Ga₂O₃(010), with 11.6 F per nm²"}], "method": {"slab": "The slab was cut from the bulk crystal, with 6 planes, of which the lowest 2 are held. Some of the top layer's O were each exchanged for two F, at places that were sought with the learned potential PET-MAD and ranked in r²SCAN+rVV10. Its back has the same ending, which is held too. For this record DFT relaxed all but the 48 held atoms of the slab's 136 (Ga₄₈O₅₆F₃₂), in a periodic cell of 11.59 by 12.21 Å at 104° (1.37 nm²) that is 30 Å high.", "dft": "Plane-wave PAW DFT in our DFT code, with a cutoff of 570 eV (around which the plane waves fade out), the Γ point alone, Gaussian smearing of 0.02 eV and a dipole correction. Each gas is one molecule in a box, at the same cutoff. Structures were converged on r²SCAN+rVV10's own forces, to 0.03 eV/Å unless a doubt says otherwise, by our optimiser, in which a learned potential only chooses the next point. Each energy is then a single point with a search for lower electronic states, magnetic ones included. The values in HSE06-D3(BJ), rev-vdW-DF2, RPBE and ωB97M-V are such single points on r²SCAN+rVV10's structures, and not those methods' own minima or saddles. RPBE has no dispersion term, so can put a state that dispersion binds, as it does a large adsorbed molecule, far too high.", "search": "Each changed surface was searched with the potential PET-MAD-S 1.6, learned from r²SCAN without spin, with D3(BJ) added, in 432 to 624 relaxations from random starts, short hot dynamics, ligands placed anew and hops of anions. Only forms in which every ligand is whole and bonded to the reacting atom, and no other metal atom has moved by over 1.6 Å, were counted. Those counts include a deeper search, from new starts and with more moves of anions, for the surface with 2 Cl on its Ga atom and 2 F fewer, the surface with 3 Cl on its Ga atom and 3 F fewer and the surface without its Ga atom and 3 F. The vacancy was also searched without the limit on moves. Molecules' shapes and spins were searched with the learned potential OrbMol-v2. DFT relaxed the lowest one or few of each, and its own lowest is given. A lower form may exist."}, "known_errors": ["This sort missed our check against the temperatures at which chlorosilanes and TiCl₄ begin to etch fluoride powders, which tests only an order. Over 17 cases, the energy of an atom's whole removal from one flat face in r²SCAN+rVV10 put 28 of 38 like pairs (74%) in the measured order, where the mark was 75% and chance gives 50%. Those cases rest on seven slabs, and no other ligand or sort of surface was tested.", "A search with twice the effort and another seed led DFT to a form of one of the changed surfaces over 0.1 eV lower in 11 of 46 repeated cases (by up to 1.33 eV). Those repeats were made without any deeper search. On halides, slabs with 1.5 to 2.1 times the atoms changed 12 cases' energies by 0.076 eV on average (2.1% of their mean size), and by at most 0.22. VASP, on the same structures and where it found the same total moments, changed 26 cases' energies by 0.035 eV on average (1.3% of their mean size), and by at most 0.18. A finer k-mesh changed 24 cases' energies by 0.007 eV on average (0.2% of their mean size), and by at most 0.08.", "With two or more ligands on the atom, one search alone can miss a far lower form. ", "Molecules and crystals passed our check of the changes between like cases, against measured or tabulated enthalpies, which include the vibrations that these energies lack. r²SCAN+rVV10's mean errors, with their shares of the enthalpies' mean size, were 0.17 eV (5%) for 19 sublimations of halides, 0.10 eV (9%) for 13 gaseous dimers and adducts, 0.31 eV (33%) for 9 gas reactions that each exchange two to four F for Cl (half of it from InF₃ alone) and 0.33 eV (35%) for 4 reactions that form gaseous acetylacetonates. In the first two groups its values mostly lie above the enthalpies. On r²SCAN+rVV10's structures the four shares were 4, 8, 50 and 52% in HSE06-D3(BJ); 11, 10, 39 and 46% in rev-vdW-DF2; 43, 42, 41 and 53% in RPBE; 4, 5, 35 and 24% in ωB97M-V.", "Energies are electronic ones, extrapolated to no smearing, with no zero-point, thermal or entropy terms and no spin–orbit coupling. They hold for this slab and coverage, and the slab's size wasn't varied for this case.", "These are differences between minima. No barrier was calculated, nor any decomposition of the ligands, and each gas is the one written molecule, though some would condense or form larger ones."], "values": [{"quantity": "energy to take up the last ligand from its acid", "definition": "[the surface with 2 Cl on its Ga atom and 2 F fewer] + HCl → [the surface with 3 Cl on its Ga atom and 3 F fewer] + HF", "eV": {"r²SCAN+rVV10": 0.6, "HSE06-D3(BJ)": 0.26, "rev-vdW-DF2": 0.31, "RPBE": -0.21, "ωB97M-V": 0.56}, "agreement": "The 4 methods with dispersion agree on the sign, and span 0.34 eV, or 57% of r²SCAN+rVV10's value. RPBE, without dispersion, has the opposite sign to r²SCAN+rVV10."}, {"quantity": "energy for the atom to leave with its ligands", "definition": "[the surface with 3 Cl on its Ga atom and 3 F fewer] → [the surface without its Ga atom and 3 F] + GaCl₃", "eV": {"r²SCAN+rVV10": 3.6, "HSE06-D3(BJ)": 3.44, "rev-vdW-DF2": 3.0, "RPBE": 1.46, "ωB97M-V": 3.56}, "agreement": "The 4 methods with dispersion agree on the sign, and span 0.60 eV, or 17% of r²SCAN+rVV10's value. RPBE, without dispersion, has the same sign as r²SCAN+rVV10."}, {"quantity": "energy for the atom to leave as its plain halide", "definition": "[the starting surface] → [the surface without its Ga atom and 3 F] + GaF₃", "eV": {"r²SCAN+rVV10": 4.97, "HSE06-D3(BJ)": 4.35, "rev-vdW-DF2": 3.98, "RPBE": 2.21, "ωB97M-V": 4.9}, "agreement": "The 4 methods with dispersion agree on the sign, and span 0.99 eV, or 20% of r²SCAN+rVV10's value. RPBE, without dispersion, has the same sign as r²SCAN+rVV10."}, {"quantity": "energy of the whole removal from this site", "definition": "[the starting surface] + 3 HCl → [the surface without its Ga atom and 3 F] + GaCl₃ + 3 HF", "eV": {"r²SCAN+rVV10": 3.83, "HSE06-D3(BJ)": 3.01, "rev-vdW-DF2": 2.87, "RPBE": 1.13, "ωB97M-V": 3.72}, "agreement": "The 4 methods with dispersion agree on the sign, and span 0.96 eV, or 25% of r²SCAN+rVV10's value. RPBE, without dispersion, has the same sign as r²SCAN+rVV10."}, {"quantity": "energy of the vacancy's healing", "definition": "[the surface without its Ga atom and 3 F] → [the surface without its Ga atom and 3 F, with its other metal atoms free to change sites]", "eV": {"r²SCAN+rVV10": -1.22, "HSE06-D3(BJ)": -1.05, "rev-vdW-DF2": -0.94, "RPBE": -0.64, "ωB97M-V": -1.12}, "agreement": "The 4 methods with dispersion agree on the sign, and span 0.28 eV, or 23% of r²SCAN+rVV10's value. RPBE, without dispersion, has the same sign as r²SCAN+rVV10."}, {"quantity": "energy to take up the last ligand from another reagent", "definition": "[the surface with 2 Cl on its Ga atom and 2 F fewer] + SiCl₄ → [the surface with 3 Cl on its Ga atom and 3 F fewer] + SiFCl₃", "eV": {"r²SCAN+rVV10": 0.06, "HSE06-D3(BJ)": -0.17, "rev-vdW-DF2": -0.17, "RPBE": -0.67, "ωB97M-V": 0.04}, "agreement": "The 4 methods with dispersion disagree on the sign, and span 0.23 eV. RPBE, without dispersion, has the opposite sign to r²SCAN+rVV10."}, {"quantity": "energy of the whole removal from this site by that reagent", "definition": "[the starting surface] + 3 SiCl₄ → [the surface without its Ga atom and 3 F] + GaCl₃ + 3 SiFCl₃", "eV": {"r²SCAN+rVV10": 2.2, "HSE06-D3(BJ)": 1.7, "rev-vdW-DF2": 1.43, "RPBE": -0.26, "ωB97M-V": 2.15}, "agreement": "The 4 methods with dispersion agree on the sign, and span 0.77 eV, or 35% of r²SCAN+rVV10's value. RPBE, without dispersion, has the opposite sign to r²SCAN+rVV10."}], "notes": ["In the search for the surface with 2 Cl on its Ga atom and 2 F fewer, the learned potential met a form 0.31 eV below its own lowest, in which a ligand was no longer bonded to the reacting atom, and which DFT didn't calculate. That form was passed over, so the state may be metastable.", "In the search for the surface with 3 Cl on its Ga atom and 3 F fewer, the learned potential met a form 1.02 eV below its own lowest, in which a ligand was no longer bonded to the reacting atom, and which DFT didn't calculate. That form was passed over, so the state may be metastable.", "With 3 Cl, the Ga atom has moved 5.1 Å from its site, and is already partly removed.", "The energies of leaving and removal are to the vacancy at the atom's own site. Adding the energy of healing gives them once its neighbours have moved."], "states": {"about": "All of these are r²SCAN+rVV10's, unless a key names another method. An atom's number is its place in the cell, and a bonded neighbour is any atom within about 1.3 times the sum of the covalent radii. A slab's gap and edges are those of the whole thin slab at its k-points, surface states and underside included, so they aren't the material's own. Where a molecule has no bound empty level, its LUMO is a state of its box. The dipole is the whole cell's, and is positive where its positive end is on top. Numbers differ from state to state. Positions are those of the reacting atom, its ligands and their bonded neighbours, or of the atoms around a vacancy, with the vacuum along +z.", "each": [{"state": "the starting surface", "formula": "Ga₄₈O₅₆F₃₂", "bonded_neighbours_Å": {"Ga125": "O102 1.85, O116 1.87, F109 1.93, F131 1.94, F129 1.98"}, "bonds_that_tie_it_to_the_surface_Å": {"Ga125": [1.85, 1.87, 1.93, 1.94, 1.98]}, "bader_charges_e": {"Ga125": 2.11}, "gap_eV": {"r²SCAN+rVV10": 3.34, "HSE06-D3(BJ)": 4.58}, "band_edges_from_the_vacuum_eV": {"r²SCAN+rVV10": {"highest_filled": -8.92, "lowest_empty": -5.59}, "HSE06-D3(BJ)": {"highest_filled": -9.83, "lowest_empty": -5.24}}, "dipole_e_Å": 0.0, "positions_Å": "O102 4.33 -0.01 13.62; F109 5.69 2.14 14.81; O116 2.88 2.11 14.84; Ga125 4.26 0.91 15.23; F129 5.79 0.00 16.08; F131 2.89 0.00 16.27"}, {"state": "the surface with 2 Cl on its Ga atom and 2 F fewer", "formula": "Ga₄₈O₅₆Cl₂F₃₀", "other_starts_relaxed_by_dft_lie_higher_by_eV": [0.27, 0.32], "bonded_neighbours_Å": {"Ga125": "O116 1.85, O102 1.86, F109 1.93, Cl136 2.40, Cl135 2.41"}, "bonds_that_tie_it_to_the_surface_Å": {"Ga125": [1.85, 1.86, 1.93]}, "ligands'_bonds_to_metal_atoms_Å": ["Cl: Cl135–Ga125 2.41, Cl135–Ga127 2.28", "Cl: Cl136–Ga125 2.40, Cl136–Ga126 2.30"], "rise_from_its_starting_place_Å": 0.05, "bader_charges_e": {"Ga125": 1.93, "Cl135": -0.53, "Cl136": -0.53, "sum over the ligands": -1.06}, "gap_eV": {"r²SCAN+rVV10": 3.35, "HSE06-D3(BJ)": 4.53}, "dipole_e_Å": 0.05}, {"state": "the surface with 3 Cl on its Ga atom and 3 F fewer", "formula": "Ga₄₈O₅₆Cl₃F₂₉", "other_starts_relaxed_by_dft_lie_higher_by_eV": [0.36, 0.38], "bonded_neighbours_Å": {"Ga124": "F130 1.84, F129 2.09, Cl135 2.09, Cl136 2.22, Cl134 2.55"}, "bonds_that_tie_it_to_the_surface_Å": {"Ga124": [1.84, 2.09]}, "ligands'_bonds_to_metal_atoms_Å": ["Cl: Cl134–Ga119 2.22, Cl134–Ga124 2.55", "Cl: Cl135–Ga124 2.09", "Cl: Cl136–Ga124 2.22, Cl136–Ga126 2.44"], "rise_from_its_starting_place_Å": 1.5, "bader_charges_e": {"Ga124": 1.83, "Cl134": -0.55, "Cl135": -0.5, "Cl136": -0.54, "sum over the ligands": -1.58}, "gap_eV": {"r²SCAN+rVV10": 3.4, "HSE06-D3(BJ)": 4.58}, "band_edges_from_the_vacuum_eV": {"r²SCAN+rVV10": {"highest_filled": -8.79, "lowest_empty": -5.39}, "HSE06-D3(BJ)": {"highest_filled": -9.63, "lowest_empty": -5.05}}, "dipole_e_Å": 0.11, "positions_Å": "Ga119 2.70 -3.76 14.83; Ga124 0.14 -1.70 16.74; Ga126 2.82 -0.11 14.82; F129 -1.10 -0.05 16.43; F130 -0.03 -2.03 14.93; Cl134 1.60 -3.80 16.75; Cl135 -1.14 -2.49 18.19; Cl136 1.80 -0.26 17.03"}, {"state": "HCl", "formula": "HCl", "bonded_neighbours_Å": {"H1": "Cl2 1.28"}, "bader_charges_e": {"H1": 0.29, "Cl2": -0.29}}, {"state": "HF", "formula": "HF", "bonded_neighbours_Å": {"H1": "F2 0.92"}, "bader_charges_e": {"H1": 0.72, "F2": -0.72}}, {"state": "the surface without its Ga atom and 3 F", "formula": "Ga₄₇O₅₆F₂₉", "other_starts_relaxed_by_dft_lie_higher_by_eV": [0.31], "bonded_neighbours_Å": {"Ga125": "F129 1.74, O103 1.90, O102 1.94, O115 1.96, O113 2.07", "O115": "Ga117 1.78, Ga99 1.89, Ga125 1.96", "O102": "Ga81 1.84, Ga98 1.87, Ga125 1.94", "Ga117": "F131 1.72, F110 1.94, O115 1.78, O90 1.88", "F129": "Ga125 1.74", "F127": "Ga124 1.72", "Ga97": "O112 1.91, O101 1.92, O85 1.93, O105 2.07, O73 2.13, F110 1.94", "Ga124": "F127 1.72, F109 1.87, O114 1.83, O101 1.87"}, "gap_eV": {"r²SCAN+rVV10": 3.19, "HSE06-D3(BJ)": 4.46}, "dipole_e_Å": -0.48, "positions_Å": "Ga97 4.27 13.74 13.60; O102 1.35 11.76 13.66; O115 -0.17 13.72 14.86; Ga117 1.11 14.94 15.05; Ga124 4.48 10.82 15.21; Ga125 -0.06 11.77 14.98; F127 4.19 11.77 16.62; F129 -0.16 11.69 16.72"}, {"state": "GaCl₃", "formula": "GaCl₃", "bonded_neighbours_Å": {"Ga1": "Cl4 2.10, Cl3 2.10, Cl2 2.10"}, "bader_charges_e": {"Ga1": 1.61, "Cl2": -0.54, "Cl3": -0.54, "Cl4": -0.54}, "homo_lumo_gap_eV": {"r²SCAN+rVV10": 5.66, "HSE06-D3(BJ)": 6.61}, "positions_Å": "Ga1 7.93 8.04 7.93; Cl2 7.78 6.52 9.37; Cl3 6.42 9.49 7.78; Cl4 9.58 8.11 6.63"}, {"state": "GaF₃", "formula": "GaF₃", "bonded_neighbours_Å": {"Ga1": "F4 1.72, F2 1.72, F3 1.72"}, "bader_charges_e": {"Ga1": 2.07, "F4": -0.69}}, {"state": "the surface without its Ga atom and 3 F, with its other metal atoms free to change sites", "formula": "Ga₄₇O₅₆F₂₉", "other_starts_relaxed_by_dft_lie_higher_by_eV": [0.27, 0.5], "bonded_neighbours_Å": {"Ga124": "O112 1.88, O114 1.89, O102 1.91, O103 1.95, F127 1.94", "O114": "Ga116 1.81, Ga124 1.89, Ga99 1.94", "O102": "Ga81 1.82, Ga98 1.89, Ga124 1.91", "Ga116": "F130 1.72, F126 1.92, O114 1.81, O90 1.85", "F127": "Ga125 1.87, Ga124 1.94", "Ga97": "O85 1.89, O111 1.89, O101 1.93, O105 2.02, O73 2.20, F126 1.94", "Ga98": "O86 1.87, O112 1.88, O102 1.89, O107 1.96, O74 1.98", "Ga125": "F128 1.86, F127 1.87, F110 1.90, F109 1.90, O103 2.02, O104 2.03"}, "gap_eV": {"r²SCAN+rVV10": 3.37, "HSE06-D3(BJ)": 4.61}, "dipole_e_Å": -0.31}, {"state": "SiCl₄", "formula": "SiCl₄", "bonded_neighbours_Å": {"Si1": "Cl3 2.02, Cl2 2.02, Cl5 2.02, Cl4 2.02"}, "bader_charges_e": {"Si1": 3.03, "Cl5": -0.76}}, {"state": "SiFCl₃", "formula": "SiCl₃F", "bonded_neighbours_Å": {"Si1": "F2 1.57, Cl3 2.01, Cl4 2.01, Cl5 2.01"}, "bader_charges_e": {"Si1": 3.14, "F2": -0.86, "Cl5": -0.76}}]}, "run_times": ["r²SCAN+rVV10 relaxation in our DFT code, with the learned potential PET-MAD choosing the steps, 15 runs (132 to 136 atoms): 33 to 250 s each on 16 vCPUs (AMD EPYC).", "r²SCAN+rVV10 single point in our DFT code, with a search for lower electronic states, 15 runs (132 to 136 atoms): 56 to 120 s each on 16 vCPUs (AMD EPYC).", "search for low forms with the learned potential PET-MAD and D3(BJ), 7 runs (132 to 136 atoms): 863 to 3,753 s each on 16 vCPUs (AMD EPYC, Intel Xeon).", "search for low forms with the learned potential PET-MAD and D3(BJ), 3 runs (132 to 136 atoms): 1,759 to 1,982 s each on 32 vCPUs (AMD EPYC, Intel Xeon).", "rev-vdW-DF2 single point in our DFT code, with a search for lower electronic states, 5 runs (132 to 136 atoms): 44 to 58 s each on 16 vCPUs (AMD EPYC).", "RPBE single point in our DFT code, with a search for lower electronic states, 5 runs (132 to 136 atoms): 32 to 186 s each on 16 vCPUs (AMD EPYC, Intel Xeon).", "HSE06-D3(BJ) single point in our DFT code, with a search for lower electronic states, 4 runs (132 to 136 atoms): 14 to 20 s each on one H200.", "ωB97M-V single point in our DFT code, with a search for lower electronic states, 4 runs (132 to 136 atoms): 28 to 46 s each on one H200.", "HSE06-D3(BJ) single point in our DFT code, with a search for lower electronic states (136 atoms): 324 s on 16 vCPUs (AMD EPYC).", "ωB97M-V single point in our DFT code, with a search for lower electronic states (136 atoms): 1,823 s on 16 vCPUs (Intel Xeon).", "search for a molecule's low forms with the learned potential OrbMol-v2, 6 runs (2 to 5 atoms): 9 to 20 s each on 8 vCPUs (AMD EPYC).", "r²SCAN+rVV10 relaxation of a molecule in our DFT code, with the learned potential OrbMol-v2 choosing the steps, 6 runs (2 to 5 atoms): 12 to 19 s each on 16 vCPUs (AMD EPYC).", "r²SCAN+rVV10 single point of a molecule in our DFT code, with a search for lower electronic states, 6 runs (2 to 5 atoms): 29 to 37 s each on 8 vCPUs (AMD EPYC).", "rev-vdW-DF2 single point of a molecule in our DFT code, with a search for lower electronic states, 6 runs (2 to 5 atoms): 18 to 26 s each on 8 vCPUs (AMD EPYC).", "RPBE single point of a molecule in our DFT code, with a search for lower electronic states, 6 runs (2 to 5 atoms): 9 to 12 s each on 8 vCPUs (AMD EPYC).", "HSE06-D3(BJ) single point of a molecule in our DFT code, with a search for lower electronic states, 6 runs (2 to 5 atoms): 17 to 28 s each on 8 vCPUs (AMD EPYC).", "ωB97M-V single point of a molecule in our DFT code, with a search for lower electronic states, 6 runs (2 to 5 atoms): 56 to 99 s each on 8 vCPUs (AMD EPYC)."]}